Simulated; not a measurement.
{"formula": "Ta4Rh5Sb5", "space_group": "I-4", "property": "Mössbauer parameters", "of": {"nucleus": "121Sb"}, "method": {"name": "r²SCAN", "program": "dft", "known_error": "In our tests its isomer shifts missed 16 measured ones by 0.5 mm/s on average, and its quadrupole couplings missed 83 measured ones of various elements, three of them Sb's, by 10% in the median."}, "notes": ["The parameters are for atoms at rest. Velocities are for the γ ray of 37.13 keV. The coupling is eQVzz, for the ground level's tabulated quadrupole moment Q of −543 mb (Stone, IAEA, INDC(NDS)-0833, 2021). A site's number counts its element's sites in the structure's order.", "The isomer shift is against InSb, from the density at the nucleus by a straight line that is fitted to the measured shifts of 16 sites. In our tests that line put InSb itself at +0.47 mm/s, and not at zero. How well it ranks similar crystals hasn't been tested.", "Spin–orbit coupling is left out, which can move the gradients at and beside Ta and Sb. In our tests it moved some heavy elements' by next to nothing, and Bi's in Bi₂Se₃ by over half."], "caution": "The crystal's structure or ground state is in some doubt; see the notes after the results.", "values": {"sites": {"Sb1": {"isomer_shift_mm_per_s": 2.12, "quadrupole_coupling_mm_per_s": -1.0, "Vzz_1e21_V_per_m2": 2.28, "asymmetry": 0, "Vzz_axis": "along c"}, "Sb2": {"isomer_shift_mm_per_s": 2.27, "quadrupole_coupling_mm_per_s": 3.3, "Vzz_1e21_V_per_m2": -7.53, "asymmetry": 0.47, "Vzz_axis": "at 86° to its shortest bond (to Rh)"}}, "mean_isomer_shift_mm_per_s": 2.24}, "structure": {"cell": {"a": 9.673, "c": 6.176}, "sites": [["Ta", "8g", 0.0981, 0.1995, 0.2538], ["Rh", "2a", 0, 0, 0], ["Rh", "8g", 0.1082, 0.7142, 0.4778], ["Sb", "2c", 0, 0.5, 0.25], ["Sb", "8g", 0.0898, 0.2154, 0.7573]], "relaxed_in": "r²SCAN", "starting_structure": "a calculated one from the Open Quantum Materials Database"}, "ground_state": {"method": "r²SCAN", "program": "dft", "energy_above_hull_meV_per_atom": 0, "magnetic_order": "none"}, "notes_on_the_results": {"notes": ["By Löwdin's projections, Sb1's valence shell holds 1.56 s and 3.64 p electrons, of which the p orbital along the axis of Vzz holds 1.21 electrons, and the two across it 1.22 each on average; Sb2's valence shell holds 1.53 s and 3.57 p electrons, of which the p orbital along the axis of Vzz holds 1.24 electrons, and the two across it 1.17 each on average. These counts move charge from anions to cations, so they compare only between sites with like neighbours, and to about 0.03 electron. In our tests an imbalance of under 0.2 electron followed the gradient poorly. In a few test crystals an s electron was worth about −19 mm/s of shift, and a p electron +1.", "The remaining notes are on the crystal's structure and ground state.", "Without spin–orbit coupling, a narrow gap in r²SCAN of a compound of Sb, Te, Hg or Tl can be too wide as well as too narrow."]}, "run_times": {"this_property": ["r²SCAN single point with electric field gradients (14 atoms, 160 k-points): 31 s on 4 vCPUs (AMD EPYC).", "r²SCAN single point (14 atoms, 160 k-points): 50 s on 4 vCPUs (AMD EPYC).", "Together these used 5.4 vCPU-minutes."]}}